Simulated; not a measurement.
{"formula": "HfAuAl", "space_group": "P-62m", "property": "Bader charges", "method": {"name": "r²SCAN, with Bader's analysis of the density", "program": "our DFT code", "known_error": "In our tests on over 100 crystals, our DFT code's and VASP's mean charges of an element differed by 0.01 e in the median, and by about 0.3 e at most, in perchlorates, where our DFT code's match a calculation with all the electrons."}, "notes": ["Sites are numbered by element in the order of the structure's list, and are given only where an element's atoms differ by 0.05 e or more.", "A Bader charge is not an oxidation state: in a salt it's usually smaller, and in an alloy it also counts how the atoms share the space.", "Our own script averages the atoms' charges, and gives any maximum of the density on a bond between two like atoms of a non-metal or metalloid to those atoms.", "Electrons between the atoms, as in an electride, count as an atom's unless the density has a maximum there.", "The values leave out spin–orbit coupling."], "values": {"mean_charges_e": {"Hf": 1.72, "Au": -3.25, "Al": 1.53}, "charges_of_unlike_sites_e": {"Au1": -3.45, "Au2": -3.16}, "mean_basin_volumes_Å3": {"Hf": 14.4, "Au": 31.3, "Al": 8.7}}, "structure": {"cell": {"a": 6.779, "c": 4.106}, "sites": [["Hf", "3f", 0.419, 0, 0], ["Au", "1a", 0, 0, 0], ["Au", "2d", "1/3", "2/3", 0.5], ["Al", "3g", 0.7505, 0, 0.5]], "relaxed_in": "r²SCAN", "starting_structure": "a calculated one from the Alexandria database"}, "ground_state": {"method": "r²SCAN", "program": "our DFT code", "energy_above_hull_meV_per_atom": 0, "magnetic_order": "none"}, "run_times": {"this_property": ["Our DFT code, r²SCAN single point with Bader charges (9 atoms, 768 k-points): 40 s on 4 vCPUs (AMD EPYC)."]}}